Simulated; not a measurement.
{"formula": "SrZn2(AsO4)2", "space_group": "P2_1/c", "property": "electric field gradients and quadrupole couplings", "method": {"name": "r²SCAN", "program": "dft", "known_error": "In our tests on 74 crystals, 83 quadrupole couplings of various elements lay typically 10% from the measured ones, and within 25% four times in five, though small ones can be far off."}, "notes": ["The gradients are for atoms at rest. Vzz is the tensor's principal value of largest size. A coupling is the size of eQVzz/h, for the isotope's tabulated quadrupole moment Q (Stone, IAEA, INDC(NDS)-0833, 2021). A site's number counts its element's sites in the structure's order.", "The remaining notes are on the crystal's structure and ground state.", "The gap in r²SCAN is typically 20 to 30% too narrow, by our tests."], "caution": "Some of these results are doubtful; see the notes after them.", "values": {"sites": {"Sr": {"Vzz_1e21_V_per_m2": -4.53, "asymmetry": 0.58, "isotope": "87Sr", "quadrupole_coupling_size_MHz": 33.4, "highest_NQR_line_MHz": 5.42}, "Zn1": {"Vzz_1e21_V_per_m2": 2.29, "asymmetry": 0.8, "isotope": "67Zn", "quadrupole_coupling_size_MHz": 6.76, "highest_NQR_line_MHz": 1.85}, "Zn2": {"Vzz_1e21_V_per_m2": 3.4, "asymmetry": 0.61, "isotope": "67Zn", "quadrupole_coupling_size_MHz": 10.0, "highest_NQR_line_MHz": 2.83}, "As1": {"Vzz_1e21_V_per_m2": 1.94, "asymmetry": 0.15, "Vzz_axis": "at 73° to its shortest bond (to O)", "isotope": "75As", "quadrupole_coupling_size_MHz": 14.6, "highest_NQR_line_MHz": 7.32}, "As2": {"Vzz_1e21_V_per_m2": -1.68, "asymmetry": 0.63, "Vzz_axis": "at 22° to its shortest bond (to O)", "isotope": "75As", "quadrupole_coupling_size_MHz": 12.6, "highest_NQR_line_MHz": 6.72}, "O1": {"Vzz_1e21_V_per_m2": 12.5, "asymmetry": 0.48, "isotope": "17O", "quadrupole_coupling_size_MHz": 7.71, "highest_NQR_line_MHz": 2.22}, "O2": {"Vzz_1e21_V_per_m2": 11.9, "asymmetry": 0.44, "isotope": "17O", "quadrupole_coupling_size_MHz": 7.34, "highest_NQR_line_MHz": 2.13}, "O3": {"Vzz_1e21_V_per_m2": 12.6, "asymmetry": 0.44, "isotope": "17O", "quadrupole_coupling_size_MHz": 7.8, "highest_NQR_line_MHz": 2.26}, "O4": {"Vzz_1e21_V_per_m2": 11.8, "asymmetry": 0.42, "isotope": "17O", "quadrupole_coupling_size_MHz": 7.31, "highest_NQR_line_MHz": 2.13}, "O5": {"Vzz_1e21_V_per_m2": 13.1, "asymmetry": 0.34, "isotope": "17O", "quadrupole_coupling_size_MHz": 8.09, "highest_NQR_line_MHz": 2.37}, "O6": {"Vzz_1e21_V_per_m2": 12.5, "asymmetry": 0.61, "isotope": "17O", "quadrupole_coupling_size_MHz": 7.71, "highest_NQR_line_MHz": 2.17}, "O7": {"Vzz_1e21_V_per_m2": 12.5, "asymmetry": 0.42, "isotope": "17O", "quadrupole_coupling_size_MHz": 7.75, "highest_NQR_line_MHz": 2.25}, "O8": {"Vzz_1e21_V_per_m2": 12.2, "asymmetry": 0.56, "isotope": "17O", "quadrupole_coupling_size_MHz": 7.53, "highest_NQR_line_MHz": 2.14}}}, "structure": {"cell": {"a": 8.597, "b": 9.753, "c": 9.278, "beta": 92.06}, "sites": [["Sr", "4e", 0.2487, 0.0834, 0.1149], ["Zn", "4e", 0.0769, 0.6851, 0.0485], ["Zn", "4e", 0.4276, 0.0735, 0.7217], ["As", "4e", 0.0595, 0.0827, 0.7512], ["As", "4e", 0.4503, 0.7033, 0.062], ["O", "4e", 0.0195, 0.0647, 0.312], ["O", "4e", 0.0607, 0.6255, 0.6151], ["O", "4e", 0.0693, 0.2002, 0.6189], ["O", "4e", 0.2382, 0.0664, 0.8324], ["O", "4e", 0.2832, 0.6322, 0.0002], ["O", "4e", 0.4164, 0.2056, 0.5677], ["O", "4e", 0.4283, 0.6331, 0.6186], ["O", "4e", 0.4746, 0.1037, 0.3025]], "relaxed_in": "r²SCAN", "starting_structure": "a measured one from the Crystallography Open Database"}, "ground_state": {"method": "r²SCAN", "program": "dft", "energy_above_hull_meV_per_atom": 0, "magnetic_order": "none"}, "notes_on_the_results": {"notes": ["By Löwdin's projections, As1's p orbital along the axis of Vzz holds 0.68 electrons, and the two across it 0.66 each on average; As2's p orbital along the axis of Vzz holds 0.66 electrons, and the two across it 0.67 each on average. These counts move charge from anions to cations, so they compare only between sites with like neighbours, and to about 0.03 electron. In our tests an imbalance of under 0.2 electron followed the gradient poorly.", "Where the asymmetry is near 1, Vzz's sign and axis say little."]}, "run_times": {"this_property": ["r²SCAN single point with electric field gradients (52 atoms, 54 k-points): 32 s on 16 vCPUs (AMD EPYC).", "r²SCAN single point (52 atoms, 54 k-points): 50 s on 16 vCPUs (AMD EPYC).", "Together these used 22 vCPU-minutes."]}}